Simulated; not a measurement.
{"formula": "CaCu3Cr2Sb2O12", "space_group": "Pn-3", "property": "relaxed structure and formation energy", "method": {"name": "r²SCAN+U (U = 3 eV on Cu and 1 eV on Cr)", "program": "dft", "known_error": "On oxides, oxysalts and halides of mono- and divalent Cu in our tests, each left out of the fit of its elements' energies, it missed measured formation enthalpies by 0.02 eV per atom on average. Its competing phases and elements may have used any of our builds. Put on one zero, their energies agreed within 0.13 meV per atom in nine of ten, but about one magnetic run in fifty ended in another state."}, "notes": ["A learned potential took the relaxation's first steps, and DFT finished it. No distortion of lower symmetry was looked for, except any that an order of spins or orbitals brings, so the crystal may be unstable against one.", "The values with spin–orbit coupling rest on a further run, with no atom moved and the spins started along c. All the others leave it out.", "The hull is built from a list of measured and predicted phases of these elements, in the same method. Most of those were relaxed by a learned potential and then loosely by DFT, which in a few left the potential's cell as it was.", "The energies of the metals with a U, and of O₂, F₂ and Cl₂, each have a shift that is fitted to measured formation enthalpies.", "Our list of phases has no other structure of this formula, so none was compared.", "In our tests on ten oxides and oxychlorides of divalent Cu, the gap in r²SCAN with a U missed measured ones by 0.4 eV on average, and was from 1.0 too narrow to 0.4 too wide.", "r²SCAN+U can choose the wrong magnetic order, or give one to a crystal that really has none."], "caution": "Some of these results are doubtful; see the notes after them.", "structure": {"origin_choice": 2, "cell": {"a": 7.462}, "sites": [["Ca", "2a", 0.25, 0.25, 0.25], ["Cu", "6d", 0.25, 0.75, 0.75], ["Cr", "4b", 0, 0, 0], ["Sb", "4c", 0.5, 0.5, 0.5], ["O", "24h", 0.054, 0.5731, 0.7504]], "relaxed_in": "r²SCAN+U (U = 3 eV on Cu and 1 eV on Cr)", "before_relaxation": {"source": "a calculated one from the Open Quantum Materials Database", "space_group": "Pn-3", "origin_choice": 2, "cell": {"a": 7.485}, "sites": [["Ca", "2a", 0.25, 0.25, 0.25], ["Cu", "6d", 0.25, 0.75, 0.75], ["Cr", "4b", 0, 0, 0], ["Sb", "4c", 0.5, 0.5, 0.5], ["O", "24h", 0.0557, 0.5756, 0.7507]]}}, "values": {"formation_energy_eV_per_atom": -1.814, "energy_above_hull_meV_per_atom": 0, "band_gap_eV": 1.61, "gap_is_direct": false, "least_direct_gap_eV": 1.67, "density_g_per_cm3": 6.16, "volume_Å3_per_atom": 10.39, "magnetic_order": "ferrimagnetic", "kind_of_order_is_decided_in_this_method": true, "net_moment_μB_per_formula_unit": 3.0, "formation_energy_with_spin_orbit_eV_per_atom": -1.81, "band_gap_with_spin_orbit_eV": 1.61, "dimensions_of_bonding": 3, "is_polar": false, "nearest_neighbours_Å": {"Cu–O": 1.97, "Sb–O": 1.98, "Cr–O": 1.99, "Ca–O": 2.62}, "neighbours": {"Ca": "12 O at 2.62 Å [CaO₁₂ icosahedron]", "Cu": "8 O (4 at 1.97 and 4 at 2.82 Å) [CuO₄ square, angles 84 to 96°; 4 more O at 3.31 Å]", "Cr": "6 O at 1.99 Å [CrO₆ octahedron]", "Sb": "6 O at 1.98 Å [SbO₆ octahedron]", "O": "2 Cu at 1.97 and 2.82 Å, 1 Sb at 1.98 Å, 1 Cr at 1.99 Å and 1 Ca at 2.62 Å"}, "shortest_distances_of_other_pairs_Å": {"Ca–Cr": 3.23, "Ca–Sb": 3.23, "Cu–Cr": 3.23, "Cu–Sb": 3.23, "Ca–Cu": 3.73, "Cu–Cu": 3.73, "Cr–Sb": 3.73}, "lowest_mixture_of_other_formulas": [{"formula": "CuO", "space_group": "C2/c", "share_of_atoms": 0.3, "formation_energy_eV_per_atom": -0.813, "structure_is_from": "the Materials Project"}, {"formula": "CrSbO4", "space_group": "I4_1md", "share_of_atoms": 0.3, "formation_energy_eV_per_atom": -1.996, "structure_is_by_analogy": true}, {"formula": "Ca2Sb2O7", "space_group": "Imma", "share_of_atoms": 0.275, "formation_energy_eV_per_atom": -2.454, "structure_is_from": "the Materials Project"}, {"formula": "Cr2O3", "space_group": "R-3c", "share_of_atoms": 0.125, "formation_energy_eV_per_atom": -2.375, "structure_is_from": "the Materials Project"}], "energy_above_that_mixture_meV_per_atom": 0}, "notes_on_the_results": {"notes": ["Through its 12 O, Ca shares faces with 4 Cr and 4 Sb, edges with 6 Cu, and corners with 12 Cu. Through its 8 O, Cu shares edges with 2 Ca, 4 Cu, 4 Cr and 4 Sb, and corners with 4 Ca. Through its 6 O, Cr shares faces with 2 Ca, edges with 6 Cu, and corners with 6 Sb. Through its 6 O, Sb shares faces with 2 Ca, edges with 6 Cu, and corners with 6 Cr.", "The formation energy is relative to fcc Ca, Cu's fitted energy, Cr's fitted energy, rhombohedral Sb and O₂'s fitted energy.", "The relaxed crystal is itself among the listed phases, one from the Materials Project, and the Materials Project or the COD lists a sample in its space group.", "Occupations of the d shells' natural orbitals, out of 1 for each spin, with U = 1 eV on Cr and 3 eV on Cu: Cu, majority 1.00 × 3, 0.99 × 2 and minority 1.00 × 3, 0.98, 0.36; Cr, majority 0.98, 0.97 × 2, 0.29 × 2 and minority 0.23 × 2, 0.11, 0.09 × 2.", "The electrons with a U may settle in several states, and this is the lowest that a search found in this cell.", "The band gap is indirect, from Γ to a point near k = (0.33, 0, 0). At their nearest, the two edges' k-points lie 0.28 Å⁻¹ apart. Both edges of the gap belong to the majority spin. The least direct gap within one spin lies at a point near k = (0.17, 0, 0). Here k is in the reciprocal axes of the conventional cell."]}, "run_times": {"relaxation_and_ground_state": ["The learned potential PET-OMat, first guess at the structure, which DFT may not use (40 atoms): 11 s on 4 vCPUs (AMD EPYC).", "r²SCAN+U single point, 8 runs (40 atoms): from 11 s (3×3×3 k-mesh, light settings) to 31 s (3×3×3 k-mesh, spin-polarised) on 4 vCPUs (AMD EPYC), summing to 2.8 min.", "r²SCAN+U single point, 15 runs (spin-polarised): from 12 s (40 atoms, 3×3×3 k-mesh, light settings) to 65 s (80 atoms, 16 k-points, light settings) on 16 vCPUs (AMD EPYC), summing to 9.3 min.", "r²SCAN+U search for the lowest filling of the orbitals, 2 runs (40 atoms, 2×2×2 k-mesh, spin-polarised, light settings): 43 to 79 s each on 4 vCPUs (AMD EPYC).", "r²SCAN+U relaxation, 2 runs (40 atoms, 3×3×3 k-mesh, spin-polarised, 5 steps): 19 to 20 s each on 16 vCPUs (AMD EPYC).", "r²SCAN+U single point with band energies, 3 runs (40 atoms, spin-polarised): from 17 s (3×3×3 k-mesh, bands at 12 k-points) to 38 s (5×5×5 k-mesh, bands at 10 k-points) on 16 vCPUs (AMD EPYC), summing to 84 s.", "r²SCAN+U+SOC single point with band energies (40 atoms, 3×3×3 k-mesh, bands at 12 k-points): 72 s on 16 vCPUs (AMD EPYC).", "Together these used 3.7 vCPU-hours."]}}